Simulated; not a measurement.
{"formula": "LaMg4Rh", "space_group": "Pmma", "property": "plasma frequency and Fermi velocity", "method": {"name": "r²SCAN", "program": "The DFT code and BoltzTraP2 26.3.1", "known_error": "In our tests on 28 metals, its plasma frequencies missed the measured ones by 13% in the median and were mostly too high, most of all in the magnets Fe and FeSn, at 1.7 and 2.6 times the measured."}, "notes": ["BoltzTraP2 interpolated the bands from 2268 irreducible k-points. The sums over the Fermi surface are at 300 K, without spin–orbit coupling. The plasma frequency is Drude's, unscreened. All electrons are taken to have one mean free path λ, which isn't calculated. Correlations that make electrons heavier are left out."], "values": {"plasma_frequency_eV": 3.51, "rms_fermi_velocity_1e5_m_per_s": 4.66, "resistivity_times_mean_free_path_1e-16_ohm_m2": 19.9, "lowest_plasma_frequency_eV": 2.66, "highest_plasma_frequency_eV": 4.41, "resistivity_times_mean_free_path_along_best_axis_1e-16_ohm_m2": 13.5, "resistivity_times_mean_free_path_along_worst_axis_1e-16_ohm_m2": 31.5}, "structure": {"cell": {"a": 8.388, "b": 4.491, "c": 7.439}, "sites": [["La", "2e", 0.25, 0, 0.4221], ["Mg", "2a", 0, 0, 0], ["Mg", "2f", 0.25, 0.5, 0.0365], ["Mg", "4j", 0.061, 0.5, 0.7071], ["Rh", "2e", 0.25, 0, 0.7719]], "relaxed_in": "r²SCAN", "starting_structure": "a calculated one from the Alexandria database"}, "ground_state": {"method": "r²SCAN", "program": "dft", "energy_above_hull_meV_per_atom": 0, "magnetic_order": "none"}, "notes_on_the_results": {"notes": ["The plasma frequency is 4.41 eV along b, 3.24 along a and 2.66 along c, with a root mean square of 3.51. On their own k-mesh, these sums have 0.51 states per eV and atom at the Fermi level.", "The resistivity times λ is 13.5 × 10⁻¹⁶ Ω m² along b, 22.2 along a and 31.5 along c, with a harmonic mean of 19.9."]}, "run_times": {"this_property": ["r²SCAN single point with band energies, 10 runs (12 atoms, 168 k-points): from 9 s (bands at 60 k-points) to 41 s (bands at 1,134 k-points) on 16 vCPUs (AMD EPYC), summing to 3.9 min.", "BoltzTraP2, band interpolation and Boltzmann transport, 5 runs (12 atoms, 7 bands): from 4 s (60 irreducible k-points) to 44 s (2,268 irreducible k-points) on 4 vCPUs (AMD EPYC), summing to 67 s.", "Together these used 67 vCPU-minutes."]}}